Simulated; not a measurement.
{"formula": "TiPt", "space_group": "Pmma", "property": "relaxed structure and ground state", "method": {"name": "PBE0", "program": "dft", "in_general": "The crystal is relaxed with density functional theory in a plane-wave PAW code, using PBE0, a hybrid functional with a quarter of exact exchange, with spin. DFT starts from a learned potential's guess (PET-MAD or PET-OMat) where that lies near the starting structure, and from the starting structure too where the guess goes far. A few collinear magnetic orders are tried wherever a moment survives, and the relaxation keeps the starting symmetry unless such an order lowers it. All this is at 0 K, for perfectly ordered crystals, without zero-point energy, spin–orbit coupling, a Hubbard U or long-range dispersion forces. Here r²SCAN relaxes each crystal first and searches its magnetic orders. PBE0 then relaxes it again on a coarser k-mesh, and its energy is corrected to the usual mesh by the change that r²SCAN shows between the two. In HSE06, where we tested it, that leaves an error of about 2 meV per atom in an insulator, and up to 20 in a metal. Where both functionals give a crystal no moments and a gap of over 0.15 eV, and r²SCAN shows that the coarser mesh displaces its structure, that is corrected in the same way.", "caveats": ["In a magnetic alloy or element, PBE0 has several states of the d orbitals, and one of lower symmetry may lie below this one. In our tests in HSE06 one did in four of eight such metals, by 0.04 to 0.21 eV per atom."]}, "notes": ["In a magnetic alloy or element, PBE0 has several states of the d orbitals, and one of lower symmetry may lie below this one. In our tests in HSE06 one did in four of eight such metals, by 0.04 to 0.21 eV per atom.", "PBE0 began from r²SCAN's result, and ran on a coarser k-mesh. Its energy is corrected to the usual mesh by the change that r²SCAN shows between the two, which in a metal leaves it uncertain by 5 to 20 meV per atom."], "values": {"volume_Å3_per_atom": 15.36, "density_g_per_cm3": 13.13, "formation_energy_eV_per_atom": -1.038, "band_gap_eV": 0.0, "magnetic_order": "antiferromagnetic", "net_spin_moment_μB_per_formula_unit": 0.0, "largest_atomic_spin_moment_μB": 0.42}, "structure": {"cell": {"a": 4.587, "b": 2.759, "c": 4.853}, "sites": [["Ti", "2e", 0.25, 0, 0.2007], ["Pt", "2f", 0.25, 0.5, 0.6858]], "relaxed_in": "PBE0", "starting_structure": "a calculated one from the Materials Project", "before_relaxation": {"space_group": "Pmma", "cell": {"a": 4.6, "b": 2.768, "c": 4.85}, "sites": [["Ti", "2e", 0.25, 0, 0.1988], ["Pt", "2f", 0.25, 0.5, 0.6878]]}}, "notes_on_the_results": {"notes": ["Relaxed TiPt: space group Pmma, 4 atoms in the primitive cell, 15.36 Å³ per atom, 13.13 g/cm³", "Neighbours: Ti has 8 Pt (6 at 2.73 and 2 at 2.85 Å) and 4 Ti (2 at 2.76 and 2 at 3.01 Å) [anticuboctahedron]. Pt has 8 Ti (6 at 2.73 and 2 at 2.85 Å) and 4 Pt (2 at 2.76 and 2 at 2.92 Å) [anticuboctahedron].", "Formation energy: −1.038 eV per atom, from ω-Ti (space group P6/mmm, ferrimagnetic in the lowest state that our search found in PBE0, unlike the real metal; PBE0 puts this form 38 meV per atom lower than hcp Ti) and fcc Pt (space group Fm-3m, ferromagnetic in the lowest state that our search found in PBE0, unlike the real metal).", "Magnetism: antiferromagnetic, with no net moment. Spins are parallel out to 3.01 Å, and opposed in all of the Ti–Ti pairs at 3.70 Å and in none at 4.08 Å. The spins form (001) layers 1.9 to 2.9 Å apart, two up and two down. The moments within atomic spheres, whose radii are about 0.4 of each atom's shortest bond and so grow with it, are Ti ±0.40 μB. This order is the lowest that a search in r²SCAN found from 13 collinear starts. In r²SCAN itself, the best order with opposed spins lies 3.2 meV per Ti below parallel spins.", "r²SCAN had relaxed the crystal to 15.46 Å³ per atom.", "Band gap (PBE0): none, so it is a metal."]}, "run_times": {"this_calculation": ["r²SCAN single point, 16 runs: from 5 s (4 atoms, 540 k-points, spin-polarised, light settings) to 57 s (8 atoms, 1,700 k-points, spin-polarised) on 4 vCPUs, summing to 4.5 min.", "r²SCAN single point, 6 runs (8 atoms, spin-polarised): from 7 s (256 k-points, light settings) to 30 s (728 k-points) on 16 vCPUs, summing to 89 s.", "r²SCAN relaxation, 5 runs (spin-polarised): from 7 s (8 atoms, 324 k-points, 5 steps) to 38 s (4 atoms, 3,400 k-points, 6 steps) on 16 vCPUs, summing to 92 s.", "PBE0 single point, 4 runs (spin-polarised): from 6.5 min (4 atoms, 432 k-points) to 12 min (8 atoms, 216 k-points) on 16 vCPUs (AMD EPYC), summing to 41 min.", "PBE0 relaxation, 3 runs (spin-polarised, 5 steps): from 9.2 min (4 atoms, 432 k-points) to 20 min (8 atoms, 216 k-points) on 16 vCPUs, summing to 40 min.", "Together these used 23 vCPU-hours."]}}